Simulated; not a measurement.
{"property": "capture of carriers at a defect's level", "host": "Hf₀.₅Zr₀.₅O₂ in hafnia's polar orthorhombic form, with Hf and Zr in alternate (001) planes", "formula": "HfZrO4", "space_group": "Pc", "defect": "La on a site of Zr next to Sr on a site of Hf", "symbol": "La_Zr–Sr_Hf", "level": "(-1/-2)", "method": "Every value is calculated by DFT, and not measured, in our plane-wave PAW DFT code. Each is under its method's name: the screened hybrid HSE06; DD-r²SCAN, which is r²SCAN with a share of 1/ε∞ = 0.205 of unscreened exact exchange; the middle-range hybrid HISS; or plain r²SCAN, whose gap is too narrow. The cell has 144 sites, on r²SCAN's lattice, with one mean-value k-point and smooth cutoffs centred on 510 eV (HSE06 and HISS) and 540 eV (DD-r²SCAN and r²SCAN). Each charge's start came from a search of many sites, shapes and spins in r²SCAN and HSE06, on an earlier build. HSE06 relaxed those starts. To find two states that a downhill path joins, one charge's structure is then given the other charge and relaxed. Each method relaxed both states at those spins, and followed each along the line through the minima, with closed shells kept unpolarised. Lower electronic states were searched for at both minima's structures, and not at the other points. The points take a looser SCF tolerance than the default, which moved a test's energy by under 0.2 meV. Where the carrier leaves its orbital on the defect, the difference of the two curves is extended as a straight line. Levels have Kumagai and Oba's correction (Phys. Rev. B 89, 195205), and count from that method's own band edges. The ions beyond the cell are added, as a second vibration that a point charge displaces, to the relaxation energies, Huang–Rhys factors, light, barriers and cross-sections. Cross-sections follow Alkauskas, Yan and Van de Walle (Phys. Rev. B 90, 075202), on each method's anharmonic curves. All take HSE06's electron–phonon coupling with the bands within 26 meV of the edge, uncorrected for the cell's charge, and a point charge's Sommerfeld factor at HSE06's harmonic mean mass. That analysis is by our own code. There is no spin–orbit coupling, dispersion term, vibrational entropy or narrowing of the gap by vibrations.", "lab_check": {"result": "This kind missed most of the marks that were set before it was compared with measurements. Only its levels passed. The figures are HSE06's, mostly for Si, Ge and GaN, and no gate oxide or silicon nitride was checked.", "levels": "Passed in HSE06 and DD-r²SCAN, and missed in the other two. 55 of 57 were found, and missed by 0.13 eV on average (10% of the gap), and by up to 0.67. DD-r²SCAN's missed by 0.13, HISS's by 0.18 and r²SCAN's by 0.28. Differences within a host missed by 0.14 eV, which is 90% of their mean size, though those over 0.2 eV had the right sign in 93% of pairs. The only three in oxides (Ga₂O₃ and ZnO) were all about 0.4 eV too shallow (34 to 71% of their depth). HSE06's gaps of GaN and AlN are 8% too narrow, and the other hybrids' 5 to 16% too wide. Oxides' gaps may be further off.", "relaxation_energies": "Missed. 20 were too large by 0.17 eV on average (53% of the measured mean), as an offset and not a factor, and the other hybrids' were larger still. In GaN about 0.07 eV of that comes from how the measured ones are defined. Changes within a host were good to 28%, and those over 0.1 eV had the right sign in 96% of pairs. Ten phonon energies were 37% too low, largely as they leave out the ions beyond the cell.", "light": "Missed. All 16 energies were too low, by 0.45 eV on average (17%; DD-r²SCAN's missed by 12% and HISS's by 11%) and by up to 1.3 in ZnO, though changes over 0.2 eV within a host all had the right sign. Ten widths in GaN were within 11% on average, but their order was unreliable.", "cross_sections": "Missed badly. 30 of 44 got a value. The 16 that release under three times their relaxation energy were off by a median factor of 10, and by up to 10⁵. The other 14 were off by a median factor of about 6,000, and by up to 10¹⁰ or more, nearly all too low, as were all 7 at attractive centres.", "barriers": "Missed. The cross-sections' own had a value for only 11, which missed by 0.02 eV on average, or as much as their size. Of the 16 classical barriers on the curves, 8 were under 0.1 eV, and the rest were 0.12 to 2.3 eV. So a high barrier or a small cross-section here doesn't show that the real capture is slow."}, "known_error": "A random sample, of 69 levels of 25 defects, was repeated in HSE06 in a cell about twice as large, at one k-point. In gaps over 2 eV the levels moved by 0.3% of the gap on average, the relaxation energies by 1.5% of their mean and the barriers by 5% of theirs. In narrower gaps those were 1.3%, 7% and 27%, the last mostly in a few cases. Cross-sections typically moved under twofold, but at worst by over 10⁵ (in Ge). By the later, fuller set of those repeats, about one in nine distances between the minima, and one in seven Huang–Rhys factors, moved by 10% or more. Searching 26 crossings in all coordinates changed their barriers by about 20% of their mean, and lowered 5 by over 0.1 eV. In a small cell, VASP's HSE06 repeated 172 sums of the two relaxation energies to 0.3% of their mean in the wider gaps, and to 0.5% in the narrower. In one more it ended in another electronic state, and was 55% higher. A barrier that rests on an extended curve is rough. Searching 61 defects again, with three times the random moves, found a lower state at 7 of their 183 stable charges (4%).", "definitions": "Q is the mass-weighted distance along the straight line from the higher charge's minimum (x = 0) to the lower's (x = 1). A charge's relaxation energy is its energy at the other's structure above its own minimum. Its phonon energy is from the cell's curvature along Q about that minimum, and its Huang–Rhys factor counts the phonons in its relaxation. A barrier on the curves is the least classical energy at which the two states meet, with the carrier at its band's edge. Tunnelling or a crossing off the line can make a real activation energy far lower, and a repulsive centre's field adds to it. Marcus's is (released − λ)²/4λ, for the mean relaxation energy λ, where the two are within twofold. A capture is inverted if it releases more than the final charge's relaxation energy. Light's energies are vertical ones, between the level and that band's edge. They're given where they lie in the gap and both charges keep the carrier on the defect, and don't show that it glows. A width is at half height, for a Gaussian. It takes one vibration along the line for all those in the cell, and so is narrower than they would give wherever soft and stiff ones both take part. A cross-section is for direct capture by many phonons alone, into one final structure, and is the coefficient over √(3kT/m), with the density-of-states mass. It leaves out capture through excited or hydrogen-like states, other vibrations, Auger capture and light, so a real one can be far larger. The carrier is taken to be in its band, though many oxides trap holes by themselves. A host's atom between the sites, with an empty site beside it, has sometimes just swung aside by about 1 Å, with its bonds whole. A small v is a vacancy.", "notes_with_values_in_HSE06_unless_they_name_another_method": ["In this host HSE06 traps a hole with no defect, about 0.35 eV from its band's edge. So a defect binds one only by as much as its level is deeper than that.", "Some of these results are doubtful; see the notes after them."], "band_gap_eV": {"HSE06": 5.62, "DD-r²SCAN": 6.33, "HISS": 6.49, "r²SCAN": 4.47}, "level_above_valence_band_eV": {"HSE06": 1.98, "DD-r²SCAN": 2.18, "HISS": 2.59, "r²SCAN": 0.95}, "distance_between_the_minima_u½Å": {"HSE06": 3.86, "DD-r²SCAN": 3.78, "HISS": 3.86, "r²SCAN": 3.87}, "longest_move_of_an_atom_Å": {"HSE06": 0.43, "DD-r²SCAN": 0.4, "HISS": 0.43, "r²SCAN": 0.39}, "part_of_each_relaxation_energy_from_ions_beyond_the_cell_eV": 0.29, "states": [{"charge": -1, "net_spin_μB": 0, "structure_in_HSE06": "One Sr lies on a 7-fold site of Hf, with 7 O at 2.31 to 2.51 Å. One La lies on a 7-fold site of Zr, with 8 O at 2.21 to 2.86 Å. Those two atoms are 3.64 Å apart. Of the host's other atoms, these have drawn together: Zr–O from 3.23 to 2.59 Å and O–O from 2.72 to 1.45 Å.", "relaxation_energy_eV": {"HSE06": 2.48, "DD-r²SCAN": 2.52, "HISS": 3.08, "r²SCAN": 1.45}, "phonon_energy_meV": {"HSE06": 61, "DD-r²SCAN": 61, "HISS": 64, "r²SCAN": 57}, "Huang_Rhys_factor": {"HSE06": 40.0, "DD-r²SCAN": 40.0, "HISS": 47.0, "r²SCAN": 24.0}}, {"charge": -2, "net_spin_μB": 1, "structure_in_HSE06": "One Sr lies on a 7-fold site of Hf, with 7 O at 2.31 to 2.50 Å. One La lies on a 7-fold site of Zr, with 8 O at 2.22 to 2.90 Å. Those two atoms are 3.66 Å apart. Of the host's other atoms, these have drawn together: Zr–O from 3.23 to 2.57 Å.", "relaxation_energy_eV": {"HSE06": 3.76, "DD-r²SCAN": 3.94, "HISS": 4.06, "r²SCAN": 3.57}, "phonon_energy_meV": {"HSE06": 38, "DD-r²SCAN": 39, "HISS": 41, "r²SCAN": 34}, "Huang_Rhys_factor": {"HSE06": 94.0, "DD-r²SCAN": 97.0, "HISS": 96.0, "r²SCAN": 100.0}}], "electron_capture": {"reaction": "La_Zr–Sr_Hf(-1) + e⁻ → La_Zr–Sr_Hf(-2)", "centre": "repulsive", "energy_released_eV": {"HSE06": 3.64, "DD-r²SCAN": 4.15, "HISS": 3.9, "r²SCAN": 3.52}, "barrier_rests_on_an_extended_curve_in": "HSE06, DD-r²SCAN, HISS and r²SCAN", "barrier_on_the_curves_eV": {"HSE06": 0.01, "DD-r²SCAN": 0.0, "HISS": 0.02, "r²SCAN": "0.0 to 0.2, by where the extension begins"}, "Marcus's_barrier_eV": {"HSE06": 0.02, "DD-r²SCAN": 0.07, "HISS": 0.01}, "emitted_light_eV": {"DD-r²SCAN": 0.21}, "no_cross_section": "No usable electron–phonon coupling was obtained."}, "hole_capture": {"reaction": "La_Zr–Sr_Hf(-2) + h⁺ → La_Zr–Sr_Hf(-1)", "centre": "attractive", "energy_released_eV": {"HSE06": 1.98, "DD-r²SCAN": 2.18, "HISS": 2.59, "r²SCAN": 0.95}, "barrier_rests_on_an_extended_curve_in": "r²SCAN", "barrier_on_the_curves_eV": {"HSE06": 0.08, "DD-r²SCAN": 0.04, "HISS": 0.05, "r²SCAN": "0.2 to 0.3, by where the extension begins"}, "Marcus's_barrier_eV": {"HSE06": 0.1, "DD-r²SCAN": 0.09, "HISS": 0.07}, "absorbed_light_that_frees_the_carrier_eV": {"DD-r²SCAN": 6.13}, "doubts_on_the_cross_section": "The coupling was taken at a minimum beyond the stretch over which the curves follow one orbital, so it may be another orbital's. An attractive centre often captures much faster through its hydrogen-like states.", "direct_multiphonon_cross_section_at_300_K_cm²": {"HSE06": 1.1e-15, "DD-r²SCAN": 5e-15, "HISS": 2.6e-15}, "its_range_among_the_hybrids_in_decades": 0.7, "in_HSE06": {"coupling_eV_per_u½Å": 0.0042, "coupling_taken_at": "La_Zr–Sr_Hf(-1)", "Sommerfeld_factor_at_300_K": 18.0, "coefficient_at_300_K_cm³_per_s": 8e-09, "cross_section_cm²": {"150 K": 1.1e-15, "450 K": 1.2e-15}, "its_activation_energy_near_300_K_eV": 0.01}}, "agreement_between_methods": {"the_level_lies": {"in the gap's lower half": "HSE06, DD-r²SCAN, HISS and r²SCAN"}, "the_lower_barrier_on_the_curves_is": {"the electron's": "HSE06", "neither, within 0.05 eV or both too high": "DD-r²SCAN and HISS"}, "the_electron's_capture_is": {"not inverted": "HSE06, HISS and r²SCAN", "inverted": "DD-r²SCAN"}, "the_hole's_capture_is": {"not inverted": "HSE06, DD-r²SCAN, HISS and r²SCAN"}, "range_of_λ_among_the_hybrids_as_percent_of_its_mean": 14}, "atoms_in_HSE06": {"orbital_that_takes_the_carrier": "By Löwdin's projections at x = 0.5 and one k-point, which can make like atoms differ, it has 42% on O13 (mostly p) and 41% on O6 (mostly p), and 7% on the half of the atoms that is furthest from the defect.", "bonds_and_near_distances_that_change_most_Å_from_-1_to_-2": ["O13–O6 1.449 → 2.083", "O13–Hf2 2.690 → 2.218", "La1–O6 2.515 → 2.341", "Zr2–O14 2.202 → 2.313", "O16–Hf3 2.233 → 2.160", "O15–Hf1 2.093 → 2.165"], "columns": "atom | place at x = 0, in Å from the defect's middle | move to x = 1, in Å | moments at x = 0 and 1, in μB | Bader charges likewise", "nearest_atoms": ["Sr1 | 0.10 -1.29 1.28 | 0.00 0.00 0.01 | 0.00 0.01 | 1.59 1.59", "La1 | -0.10 1.29 -1.28 | -0.01 0.01 -0.01 | 0.00 0.03 | 2.19 2.18", "O1 | 0.73 -0.58 -2.12 | 0.04 0.03 -0.04 | 0.00 0.00 | -1.36 -1.36", "O2 | -1.39 -2.43 2.63 | 0.01 -0.02 0.01 | 0.00 0.00 | -1.37 -1.37", "O3 | 1.30 2.51 0.11 | -0.01 0.00 0.00 | 0.00 0.00 | -1.39 -1.39", "O4 | 1.88 -0.09 0.28 | 0.02 -0.01 0.00 | 0.00 0.00 | -1.39 -1.39", "O5 | -1.33 2.83 -2.61 | -0.01 0.01 -0.01 | 0.00 0.00 | -1.39 -1.39", "O6 | -1.61 0.09 0.33 | 0.20 0.08 -0.04 | 0.00 0.45 | -0.77 -1.09", "O7 | 0.75 -0.28 3.35 | 0.00 0.00 0.01 | 0.00 0.00 | -1.35 -1.35", "O8 | -2.02 0.22 -2.25 | -0.03 0.01 -0.01 | 0.00 0.01 | -1.34 -1.34", "O9 | 1.52 2.47 -2.62 | 0.01 0.01 -0.01 | 0.00 0.01 | -1.38 -1.38", "O10 | 1.35 -2.83 -0.10 | 0.01 0.00 0.00 | 0.00 0.00 | -1.39 -1.39", "O11 | 1.46 -2.77 2.62 | 0.02 0.00 0.01 | 0.00 0.00 | -1.38 -1.38", "O12 | -1.43 2.82 0.11 | -0.03 0.02 -0.02 | 0.00 0.00 | -1.39 -1.38", "O13 | -3.03 -0.19 0.41 | -0.41 -0.04 0.11 | 0.00 0.43 | -0.75 -1.11", "Hf1 | -2.53 1.65 1.40 | -0.01 -0.12 -0.09 | 0.00 -0.01 | 2.73 2.75", "Zr1 | -0.17 1.37 3.88 | -0.01 0.00 -0.01 | 0.00 0.00 | 2.71 2.71", "Zr2 | -2.78 -1.42 -1.42 | -0.01 0.10 0.13 | 0.00 0.00 | 2.71 2.72", "Zr3 | -2.81 -1.34 3.78 | 0.00 -0.01 0.01 | 0.00 0.00 | 2.74 2.73", "O14 | -1.22 -2.40 -2.62 | 0.02 0.02 0.03 | 0.00 0.00 | -1.38 -1.39", "O15 | -1.23 2.79 2.58 | -0.01 -0.05 -0.03 | 0.00 0.00 | -1.39 -1.40", "Hf2 | -5.23 -1.42 1.33 | 0.06 0.04 -0.03 | 0.00 0.02 | 2.75 2.76", "O16 | -5.89 0.32 0.53 | -0.09 0.02 0.02 | 0.00 0.03 | -1.39 -1.38", "Hf3 | -7.72 1.36 1.27 | -0.02 0.00 0.00 | 0.00 0.00 | 2.77 2.77"]}, "curves_in_HSE06": {"columns": "x | Q in u½Å | the cell's energy in eV above its own minimum, of La_Zr–Sr_Hf(-1) | of La_Zr–Sr_Hf(-2). Brackets mark a point that the curve leaves out, as one charge's electrons are changing their state there or before it, and a dash one that wasn't obtained.", "points": ["-0.49 | -1.90 | 2.660 | –", "-0.39 | -1.49 | 1.448 | –", "-0.27 | -1.06 | 0.632 | (4.350)", "-0.18 | -0.69 | 0.244 | (3.934)", "0.00 | 0.00 | 0.000 | (3.469)", "0.25 | 0.96 | 0.309 | 1.986", "0.50 | 1.93 | 0.971 | 0.785", "0.75 | 2.89 | 1.675 | 0.176", "1.00 | 3.86 | 2.191 | 0.000", "1.22 | 4.70 | (2.478) | 0.115", "1.50 | 5.79 | (2.829) | 0.586", "1.78 | 6.88 | – | 1.408", "2.06 | 7.95 | – | 2.717"]}, "host_crystal": {"primitive_cell_Å": ["0.0000 5.0511 0.0000", "-0.0077 0.0000 5.0781", "5.2654 0.0000 -0.0080"], "supercell_matrix": [[-2, 1, -1], [1, -2, -1], [-1, -2, 1]], "nearest_image_Å": 12.5, "means_over_directions_in_r²SCAN": {"optical_permittivity": 4.88, "static_permittivity": 23.6, "mean_longitudinal_optical_phonon_meV": 83}, "masses_of_one_band_and_valley_in_HSE06": {"electron": {"density_of_states": 1.8, "harmonic_mean": 1.8}, "hole": {"density_of_states": 2.5, "harmonic_mean": 1.7}}}, "notes_on_the_results": {"notes_with_values_in_HSE06_unless_they_name_another_method": ["At the other charge's structure La_Zr–Sr_Hf(-1) has a lower electronic state than the one whose values are given: by 0.40 eV in HSE06 (net spin 2 μB), 0.48 eV in DD-r²SCAN (net spin 2 μB), 0.46 eV in HISS (net spin 0 μB) and 0.32 eV in r²SCAN (net spin 2 μB).", "This La_Zr–Sr_Hf(-2) lies 0.14 eV above the lowest that was found at that charge, and so is metastable. The level between the two charges' lowest states is at 1.84 eV from the valence band's edge.", "La_Zr–Sr_Hf(-2) is never the lowest charge (a negative U), by at least 0.39 eV: -1 and -3 are equal at 1.46 eV from the valence band's edge.", "In the search for starts this pair at -2 lay above its separated parts at every Fermi level, so there it isn't bound, and would last only while they can't move.", "In HSE06, DD-r²SCAN, HISS and r²SCAN the carrier changes its orbital on the defect between the minima. The curves keep to one orbital, so barriers beyond that change are less sure.", "In r²SCAN the relaxation energy of La_Zr–Sr_Hf(-1) is from a calculated point that the curves leave out, where the carrier has partly spread. The extended curve passes above it, at 1.70 eV, since the spreading lowers that point and the extension can overshoot."]}, "run_times": ["HSE06 relaxation and search for lower electronic states in our DFT code, 4 runs (144 atoms): 31 to 44 s each on one H100.", "HSE06 in our DFT code: both charges' relaxations, the points of both curves, and the searches for lower electronic states (144 atoms): 341 s on one H100.", "HSE06 relaxation of the perfect supercell, and band edges in the primitive cell, in our DFT code (144 atoms): 24 s on one H200.", "HSE06 electron–phonon couplings with the band edges in our DFT code (144 atoms): 65 s on one H100.", "DD-r²SCAN in our DFT code: both charges' relaxations, the points of both curves, and the searches for lower electronic states (144 atoms): 348 s on one H100.", "DD-r²SCAN relaxation of the perfect supercell, and band edges in the primitive cell, in our DFT code (144 atoms): 24 s on one H200.", "HISS in our DFT code: both charges' relaxations, the points of both curves, and the searches for lower electronic states (144 atoms): 450 s on one H100.", "HISS relaxation of the perfect supercell, and band edges in the primitive cell, in our DFT code (144 atoms): 34 s on one H200.", "r²SCAN in our DFT code: both charges' relaxations, the points of both curves, and the searches for lower electronic states (144 atoms): 1,128 s on 32 vCPUs (Intel Xeon 6975P-C).", "r²SCAN relaxation of the perfect supercell, and band edges in the primitive cell, in our DFT code (144 atoms): 17 s on 32 vCPUs (AMD EPYC)."]}